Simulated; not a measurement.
{"formula": "Y3Ag4InS8", "space_group": "R-3m", "property": "band gap", "method": {"name": "HSE06, without phonons or spin–orbit coupling, but for the values that name the coupling", "program": "dft", "known_error": "In our tests on 80 compounds of Cu or Ag, HSE06 missed the measured gap by 0.35 eV on average, and was usually too narrow."}, "notes": ["Whether the gap is direct is left open, since the calculated cell is nearly 4 copies of a smaller one, whose bands it folds together.", "The change that spin–orbit coupling makes to the gap is from HSE06 made self-consistent with it."], "structure": {"cell": {"a": 7.877, "c": 18.574}, "sites": [["Ag", "3a", 0, 0, 0], ["Ag", "9e", 0.5, 0, 0], ["Y", "9d", 0.5, 0, 0.5], ["In", "3b", 0, 0, 0.5], ["S", "6c", 0, 0, 0.2466], ["S", "18h", 0.1629, 0.8371, 0.5807]], "relaxed_in": "r²SCAN+rVV10", "starting_structure": "a calculated one from the Alexandria database"}, "values": {"band_gap_eV": 0.65, "gap_type": null, "least_direct_gap_eV": null, "band_gap_with_spin_orbit_eV": 0.65}, "ground_state": {"method": "r²SCAN+rVV10", "program": "dft", "energy_above_hull_meV_per_atom": 43, "band_gap_eV": 0.12, "magnetic_order": "none"}, "notes_on_the_results": {"notes": ["The remaining notes are on the crystal's structure and ground state.", "The crystal's relaxation began in space group C2/m with 16 atoms in the primitive cell, and ended within 0.03 Å of the higher symmetry of space group R-3m."]}, "run_times": {"this_property": ["HSE06 single point with band energies, 4 runs (16 atoms, bands at 5 k-points): from 30 s (16 k-points) to 71 s (48 k-points) on 16 vCPUs (AMD EPYC), summing to 3.2 min.", "HSE06 single point, 2 runs (16 atoms): 44 s (16 k-points) and 2.5 min (48 k-points) on 16 vCPUs (AMD EPYC).", "r²SCAN+SOC single point with band energies (16 atoms, 48 k-points, with a search for the band edges over many further k-points): 19 s on 16 vCPUs (AMD EPYC).", "HSE06+SOC single point with band energies, 2 runs (16 atoms, 16 k-points): 2.1 min (bands at 1 k-point) and 4.1 min (bands at 5 k-points) on 32 vCPUs.", "r²SCAN single point (16 atoms, 3×3×3 k-mesh): 14 s on 4 vCPUs (AMD EPYC).", "r²SCAN single point (16 atoms, 5×5×5 k-mesh): 12 s on 16 vCPUs (AMD EPYC).", "r²SCAN single point with band energies, 2 runs (16 atoms, 4×4×4 k-mesh): 15 s (bands at 60 k-points) and 19 s (bands at 135 k-points) on 16 vCPUs (AMD EPYC).", "r²SCAN single point with band energies (16 atoms, 4×4×4 k-mesh, bands at 5 k-points): 14 s on 4 vCPUs (AMD EPYC).", "Together these used 5.4 vCPU-hours."]}}